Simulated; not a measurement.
{"series": "decomposition of an adsorbed fragment, as the site changes (reaction: BH* → B* + H*; crystal: Ge; face: (001)-2×1; cover of the other sites: none)", "what_changes": "the site", "about": "These values are gathered from the members' own records, and the series may have further members that aren't given here. A pair of members is compared in the methods that have both. The methods disagree on it if two put it in opposite orders, each by more than any stated margin, and it's otherwise too close to tell if one is within that margin. Signs are counted likewise. A percentage is null where the mean size is within the margin. Agreement between methods doesn't show that they're right.", "quantities": [{"quantity": "the barrier from the lowest earlier minimum on the surface to the saddle, in eV", "methods_and_checks": ["Plane-wave PAW DFT on slabs in the DFT code, with no zero-point terms. A learned potential proposed the structures, r²SCAN+rVV10 converged them, and any other method is a single point on those. This sort of step missed our check against measurements. Against a barrier that we estimated from the measured lifetime of SiH₃ on Si(001) and an assumed prefactor, with zero-point terms added and the lowest of our mechanisms, r²SCAN+rVV10 was 0.34 eV too low (36% of its size). On the same structures the error was 0.34 eV (37%) in HSE06-D3(BJ), 0.53 eV (56%) in rev-vdW-DF2, 0.40 eV (43%) in RPBE. RPBE has no dispersion term, so can put a state that dispersion binds, as it does a large adsorbed molecule, far too high. The methods' agreement is therefore also counted without it."], "members": [{"member": "bridging neighbouring atoms of two dimers in one row (Ge and Ge)", "note": "Its own record lists a doubt.", "r²SCAN+rVV10": 1.97, "HSE06-D3(BJ)": 2.07, "rev-vdW-DF2": 1.86, "RPBE": 1.89}, {"member": "bridging the two atoms of one dimer (Ge and Ge)", "r²SCAN+rVV10": 1.9, "HSE06-D3(BJ)": 1.92, "rev-vdW-DF2": 1.64, "RPBE": 1.69}], "agreement": {"margin": 0.03, "all methods but RPBE": {"on_each_member's_sign": {"agree": 2, "disagree": 0}, "on_each_pair's_order": {"agree": 1, "disagree": 0}}, "all methods": {"on_each_member's_sign": {"agree": 2, "disagree": 0}, "on_each_pair's_order": {"agree": 1, "disagree": 0}}, "HSE06-D3(BJ) against r²SCAN+rVV10": {"on_each_member's_sign": {"agree": 2, "disagree": 0}, "on_each_pair's_order": {"agree": 1, "disagree": 0}, "mean_difference": 0.06, "mean_absolute_difference_as_percent_of_the_mean_size": 3.1, "mean_absolute_difference_in_changes_between_members_as_percent_of_their_mean_size": 114.3}, "rev-vdW-DF2 against r²SCAN+rVV10": {"on_each_member's_sign": {"agree": 2, "disagree": 0}, "on_each_pair's_order": {"agree": 1, "disagree": 0}, "mean_difference": -0.185, "mean_absolute_difference_as_percent_of_the_mean_size": 9.6, "mean_absolute_difference_in_changes_between_members_as_percent_of_their_mean_size": 214.3}, "RPBE against r²SCAN+rVV10": {"on_each_member's_sign": {"agree": 2, "disagree": 0}, "on_each_pair's_order": {"agree": 1, "disagree": 0}, "mean_difference": -0.145, "mean_absolute_difference_as_percent_of_the_mean_size": 7.5, "mean_absolute_difference_in_changes_between_members_as_percent_of_their_mean_size": 185.7}}}, {"quantity": "the largest rise on the whole way from the reactants to the products, any desorption included, in eV", "methods_and_checks": ["Plane-wave PAW DFT on slabs in the DFT code, with no zero-point terms. A learned potential proposed the structures, r²SCAN+rVV10 converged them, and any other method is a single point on those. This sort of step missed our check against measurements. Against a barrier that we estimated from the measured lifetime of SiH₃ on Si(001) and an assumed prefactor, with zero-point terms added and the lowest of our mechanisms, r²SCAN+rVV10 was 0.34 eV too low (36% of its size). On the same structures the error was 0.34 eV (37%) in HSE06-D3(BJ), 0.53 eV (56%) in rev-vdW-DF2, 0.40 eV (43%) in RPBE. RPBE has no dispersion term, so can put a state that dispersion binds, as it does a large adsorbed molecule, far too high. The methods' agreement is therefore also counted without it."], "members": [{"member": "bridging neighbouring atoms of two dimers in one row (Ge and Ge)", "note": "Its own record lists a doubt.", "r²SCAN+rVV10": 1.97, "HSE06-D3(BJ)": 2.07, "rev-vdW-DF2": 1.86, "RPBE": 1.89}, {"member": "bridging the two atoms of one dimer (Ge and Ge)", "r²SCAN+rVV10": 1.9, "HSE06-D3(BJ)": 1.92, "rev-vdW-DF2": 1.64, "RPBE": 1.69}], "agreement": {"margin": 0.03, "all methods but RPBE": {"on_each_member's_sign": {"agree": 2, "disagree": 0}, "on_each_pair's_order": {"agree": 1, "disagree": 0}}, "all methods": {"on_each_member's_sign": {"agree": 2, "disagree": 0}, "on_each_pair's_order": {"agree": 1, "disagree": 0}}, "HSE06-D3(BJ) against r²SCAN+rVV10": {"on_each_member's_sign": {"agree": 2, "disagree": 0}, "on_each_pair's_order": {"agree": 1, "disagree": 0}, "mean_difference": 0.06, "mean_absolute_difference_as_percent_of_the_mean_size": 3.1, "mean_absolute_difference_in_changes_between_members_as_percent_of_their_mean_size": 114.3}, "rev-vdW-DF2 against r²SCAN+rVV10": {"on_each_member's_sign": {"agree": 2, "disagree": 0}, "on_each_pair's_order": {"agree": 1, "disagree": 0}, "mean_difference": -0.185, "mean_absolute_difference_as_percent_of_the_mean_size": 9.6, "mean_absolute_difference_in_changes_between_members_as_percent_of_their_mean_size": 214.3}, "RPBE against r²SCAN+rVV10": {"on_each_member's_sign": {"agree": 2, "disagree": 0}, "on_each_pair's_order": {"agree": 1, "disagree": 0}, "mean_difference": -0.145, "mean_absolute_difference_as_percent_of_the_mean_size": 7.5, "mean_absolute_difference_in_changes_between_members_as_percent_of_their_mean_size": 185.7}}}, {"quantity": "the reaction energy, in eV", "methods_and_checks": ["Plane-wave PAW DFT on slabs in the DFT code, with no zero-point terms. A learned potential proposed the structures, r²SCAN+rVV10 converged them, and any other method is a single point on those. This sort of step missed our check against measurements. Against a barrier that we estimated from the measured lifetime of SiH₃ on Si(001) and an assumed prefactor, with zero-point terms added and the lowest of our mechanisms, r²SCAN+rVV10 was 0.34 eV too low (36% of its size). On the same structures the error was 0.34 eV (37%) in HSE06-D3(BJ), 0.53 eV (56%) in rev-vdW-DF2, 0.40 eV (43%) in RPBE. RPBE has no dispersion term, so can put a state that dispersion binds, as it does a large adsorbed molecule, far too high. The methods' agreement is therefore also counted without it."], "members": [{"member": "bridging neighbouring atoms of two dimers in one row (Ge and Ge)", "note": "Its own record lists a doubt.", "r²SCAN+rVV10": 0.68, "HSE06-D3(BJ)": 0.8, "rev-vdW-DF2": 0.82, "RPBE": 0.8}, {"member": "bridging the two atoms of one dimer (Ge and Ge)", "r²SCAN+rVV10": 0.35, "HSE06-D3(BJ)": 0.31, "rev-vdW-DF2": 0.28, "RPBE": 0.27}], "agreement": {"margin": 0.03, "all methods but RPBE": {"on_each_member's_sign": {"agree": 2, "disagree": 0}, "on_each_pair's_order": {"agree": 1, "disagree": 0}}, "all methods": {"on_each_member's_sign": {"agree": 2, "disagree": 0}, "on_each_pair's_order": {"agree": 1, "disagree": 0}}, "HSE06-D3(BJ) against r²SCAN+rVV10": {"on_each_member's_sign": {"agree": 2, "disagree": 0}, "on_each_pair's_order": {"agree": 1, "disagree": 0}, "mean_difference": 0.04, "mean_absolute_difference_as_percent_of_the_mean_size": 15.5, "mean_absolute_difference_in_changes_between_members_as_percent_of_their_mean_size": 48.5}, "rev-vdW-DF2 against r²SCAN+rVV10": {"on_each_member's_sign": {"agree": 2, "disagree": 0}, "on_each_pair's_order": {"agree": 1, "disagree": 0}, "mean_difference": 0.035, "mean_absolute_difference_as_percent_of_the_mean_size": 20.4, "mean_absolute_difference_in_changes_between_members_as_percent_of_their_mean_size": 63.6}, "RPBE against r²SCAN+rVV10": {"on_each_member's_sign": {"agree": 2, "disagree": 0}, "on_each_pair's_order": {"agree": 1, "disagree": 0}, "mean_difference": 0.02, "mean_absolute_difference_as_percent_of_the_mean_size": 19.4, "mean_absolute_difference_in_changes_between_members_as_percent_of_their_mean_size": 60.6}}}]}